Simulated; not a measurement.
{"formula": "ScIrIn", "space_group": "P-62m", "property": "electric field gradients and quadrupole couplings", "method": {"name": "r²SCAN", "program": "dft", "known_error": "These runs use's own PAW data, which differ from the ground state's."}, "notes": ["The gradients are for atoms at rest. Vzz is the tensor's principal value of largest size. A coupling is the size of eQVzz/h, for the isotope's tabulated quadrupole moment Q (Stone, IAEA, INDC(NDS)-0833, 2021). A site's number counts its element's sites in the structure's order.", "Spin–orbit coupling is left out, which can move the gradients at and beside Ir and In. In our tests it moved some heavy elements' by next to nothing, and Bi's in Bi₂Se₃ by over half."], "caution": "Some of these results are doubtful; see the notes after them.", "values": {"sites": {"Sc": {"Vzz_1e21_V_per_m2": -2.07, "asymmetry": 0.81, "isotope": "45Sc", "quadrupole_coupling_size_MHz": 11.0, "highest_NQR_line_MHz": 2.19}, "Ir1": {"Vzz_1e21_V_per_m2": 26.9, "asymmetry": 0.0, "Vzz_axis": "along c", "isotope": "191Ir", "quadrupole_coupling_size_MHz": 532, "highest_NQR_line_MHz": 266}, "Ir2": {"Vzz_1e21_V_per_m2": 20.0, "asymmetry": 0.0, "Vzz_axis": "along c", "isotope": "191Ir", "quadrupole_coupling_size_MHz": 396, "highest_NQR_line_MHz": 198}, "In": {"Vzz_1e21_V_per_m2": 9.84, "asymmetry": 0.64, "isotope": "115In", "quadrupole_coupling_size_MHz": 184, "highest_NQR_line_MHz": 29.6}}}, "structure": {"cell": {"a": 7.71, "c": 3.252}, "sites": [["Sc", "3f", 0.3903, 0, 0], ["Ir", "1a", 0, 0, 0], ["Ir", "2d", "1/3", "2/3", 0.5], ["In", "3g", 0.7181, 0, 0.5]], "relaxed_in": "r²SCAN", "starting_structure": "a calculated one from the Alexandria database"}, "ground_state": {"method": "r²SCAN", "program": "dft", "energy_above_hull_meV_per_atom": 50, "magnetic_order": "none"}, "notes_on_the_results": {"notes": ["By Löwdin's projections in the DFT code, Ir1's d orbitals hold 8.21 electrons, and dxy + dx²−y² − (dxz + dyz)/2 − dz² is +0.21, with z along the axis of Vzz; Ir2's d orbitals hold 8.16 electrons, and dxy + dx²−y² − (dxz + dyz)/2 − dz² is +0.07, with z along the axis of Vzz. These counts move charge from anions to cations, so they compare only between sites with like neighbours, and to about 0.03 electron. A positive imbalance makes Vzz more positive, but uneven p orbitals, which aren't counted, often outweigh it.", "The gradient at Ir1 and Ir2 is less sure than the known error says.", "At Sc and In, a coarser mesh of k-points may change the gradient by up to a quarter, or by 0.04 × 10²¹ V/m² where it is small.", "Where the asymmetry is near 1, Vzz's sign and axis say little."]}, "run_times": {"this_property": ["r²SCAN single point with electric field gradients (9 atoms, 3,025 k-points): 1.9 min on 4 vCPUs (Intel Xeon).", "r²SCAN single point with electric field gradients on a coarser k-mesh as a check (9 atoms, 1,620 k-points): 79 s on 4 vCPUs (Intel Xeon).", "r²SCAN single point (9 atoms, 735 k-points): 36 s on 4 vCPUs (AMD EPYC).", "Together these used 15 vCPU-minutes."]}}